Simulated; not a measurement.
{"formula": "La2Co2PdP4", "space_group": "P-4m2", "property": "relaxed structure and formation energy", "method": {"name": "r²SCAN", "program": "dft", "known_error": "On magnetic metals in our tests, it missed measured formation enthalpies by 0.08 eV per atom and volumes by 2% on average. Its competing phases and elements may have used any of our builds. Put on one zero, their energies agreed within 0.13 meV per atom in nine of ten, but about one magnetic run in fifty ended in another state."}, "notes": ["A learned potential took the relaxation's first steps, and DFT finished it. No distortion of lower symmetry was looked for, except any that an order of spins or orbitals brings, so the crystal may be unstable against one.", "The hull is built from a list of measured and predicted phases of these elements, in the same method. Most of those were relaxed by a learned potential and then loosely by DFT, which in a few left the potential's cell as it was.", "In our tests the cohesive energies of 22 transition metals missed by 0.4 eV per atom on average, and a compound carries its elements' errors in proportion.", "The states at the Fermi level are averaged over about 0.1 eV.", "A label such as Co1 counts that element's sites, in the structure's order.", "Our list of phases has no other structure of this formula, so none was compared.", "r²SCAN puts the magnetic metals Cr, Fe and Co too low in energy beside many of their compounds, so one that has been made can seem unstable, most of all where that element is among its competing phases. In our tests, the formation energies of CoSb, Co₂P, Zr₂Co, HfCo₂, FeGe, FeSi and Cr₃Si lay about 0.1 to 0.2 eV per atom above measured ones, but those of Pt's alloys with Cr or Fe (CrPt₃, FePt, FePt₃ and Fe₃Pt) lay about as far below.", "r²SCAN can give a metal moments that are too large, or that the real one lacks, and can choose the wrong order."], "caution": "Some of these results are doubtful; see the notes after them.", "structure": {"cell": {"a": 4.029, "c": 9.662}, "sites": [["La", "2g", 0, 0.5, 0.2552], ["Co", "1a", 0, 0, 0], ["Co", "1b", 0.5, 0.5, 0], ["Pd", "1c", 0.5, 0.5, 0.5], ["P", "2g", 0, 0.5, 0.6436], ["P", "2g", 0, 0.5, 0.8883]], "relaxed_in": "r²SCAN", "before_relaxation": {"source": "a calculated one, made by putting other elements into a structure from the Materials Project or the Crystallography Open Database and relaxing it with the learned potential PET-OMat", "space_group": "P-4m2", "cell": {"a": 4.018, "c": 9.733}, "sites": [["La", "2g", 0, 0.5, 0.2515], ["Co", "1a", 0, 0, 0], ["Co", "1b", 0.5, 0.5, 0], ["Pd", "1c", 0.5, 0.5, 0.5], ["P", "2g", 0, 0.5, 0.6428], ["P", "2g", 0, 0.5, 0.8856]]}}, "values": {"formation_energy_eV_per_atom": -1.05, "energy_above_hull_meV_per_atom": 62, "cohesive_energy_eV_per_atom": 4.93, "band_gap_eV": 0.0, "states_at_fermi_level_per_eV_per_atom": 0.34, "unenhanced_sommerfeld_coefficient_mJ_per_K2_per_mol_of_atoms": 0.79, "density_g_per_cm3": 6.63, "volume_Å3_per_atom": 17.43, "magnetic_order": "antiferromagnetic", "kind_of_order_is_decided_in_this_method": false, "net_moment_μB_per_formula_unit": 0.0, "dimensions_of_bonding": 3, "is_polar": false, "nearest_neighbours_Å": {"Co–P": 2.29, "P–P": 2.36, "Pd–P": 2.45, "La–P": 3.01}, "neighbours": {"La": "9 P (4 at 3.01, 4 at 3.17 and 1 at 3.55 Å), 2 Pd at 3.11 Å, 4 Co at 3.18 Å and 4 La at 4.03 Å [1 more P at 3.75 Å]", "Co1": "4 P at 2.29 Å, 4 Co at 2.85 Å and 4 La at 3.18 Å [CoP₄ tetrahedron, angles 103 to 124°]", "Co2": "4 P at 2.29 Å, 4 Co at 2.85 Å and 4 La at 3.18 Å [CoP₄ tetrahedron, angles 103 to 124°]", "Pd": "4 P at 2.45 Å and 4 La at 3.11 Å [PdP₄ tetrahedron]", "P1": "1 P at 2.36 Å, 2 Pd at 2.45 Å and 4 La at 3.01 Å", "P2": "4 Co at 2.29 Å, 1 P at 2.36 Å and 4 La at 3.17 Å"}, "lowest_mixture_of_other_formulas": [{"formula": "LaCoPdP2", "space_group": "P4/nmm", "share_of_atoms": 0.556, "formation_energy_eV_per_atom": -1.071, "structure_is_by_analogy": true}, {"formula": "CoP", "space_group": "Pnma", "share_of_atoms": 0.222, "formation_energy_eV_per_atom": -0.505, "structure_is_from": "the Materials Project"}, {"formula": "LaP", "space_group": "Fm-3m", "share_of_atoms": 0.222, "formation_energy_eV_per_atom": -1.823, "structure_is_from": "the Materials Project"}], "energy_above_that_mixture_meV_per_atom": 62}, "notes_on_the_results": {"notes": ["Through its 9 P, La shares faces with 4 La and 4 Co, edges with 8 La and 2 Pd, and corners with 8 Co and 4 Pd. Through its 4 P, each Co shares faces with 4 La, edges with 4 Co, and corners with 8 La and 4 Co (Co–P–Co 124°). Through its 4 P, Pd shares edges with 4 La, and corners with 8 La and 4 Pd (Pd–P–Pd 111°).", "The formation energy is relative to double hcp La, ferromagnetic fcc Co (lower in r²SCAN than its usual form), fcc Pd (ferromagnetic in r²SCAN, unlike the real metal; the moments lower that metal by about 10 meV per Pd atom) and black P (measured enthalpies usually start from red P or else from white P, which lies higher).", "The magnetic order is undecided, since the lowest states are too close to rank with confidence."]}, "run_times": {"relaxation_and_ground_state": ["r²SCAN single point, 6 runs (9 atoms): from 12 s (64 k-points, spin-polarised) to 49 s (576 k-points, spin-polarised) on 4 vCPUs (AMD EPYC), summing to 2.2 min.", "r²SCAN single point, 9 runs (spin-polarised): from 16 s (18 atoms, 144 k-points, light settings) to 50 s (36 atoms, 72 k-points, light settings) on 16 vCPUs (AMD EPYC), summing to 4.0 min.", "r²SCAN relaxation (9 atoms, 256 k-points, spin-polarised, 5 steps): 19 s on 16 vCPUs (AMD EPYC).", "r²SCAN single point (9 atoms, 294 k-points, spin-polarised, light settings): 4.0 min on 4 vCPUs (AMD EPYC).", "r²SCAN single point with band energies (18 atoms, 288 k-points, bands at 96 k-points, spin-polarised): 63 s on 16 vCPUs (AMD EPYC).", "Together these used 1.8 vCPU-hours."]}}